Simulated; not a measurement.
{"case": "Te in place of As at the interface of Ag(110) on GaAs(110)", "method": "The results below are calculated by density functional theory, and not measured. Each follows the name of its functional. The learned potential PET-MAD relaxed 54 starting structures. From its lowest and displacements of the best, r²SCAN in our DFT code (PAW, 500 eV, Gaussian smearing of 0.1 eV) relaxed 12 to 0.02 eV/Å on a shifted 3×3 k-mesh, and gave the listed sites' values on 6×6. The slab has a dipole correction. Its two ends are held, at the distance that PET-MAD's relaxation or else the clean cell gave, unless r²SCAN's stress across it was over 0.3 GPa and so reset that. HSE06, also in our DFT code, ran on the whole cell at r²SCAN's structures. Its value is its difference from r²SCAN on 4×4, added to r²SCAN's. Taking that on 3×3 instead moves the energies and shifts that are given by up to 0.02 eV. For 3 of HSE06's sites our DFT code warned that a state with a gap or unpaired electrons might lie lower, which wasn't pursued. Band edges are the bulk crystal's in the same functional, placed in the cell by the potential at its atoms. For the lower density, only each region's lowest site, and any undistorted rival of a distorted one, were relaxed again by r²SCAN in a wider cell, with spin where they had it and values on 3×3. The meshes leave a change of under about 0.03 eV between the densities unresolved. A site has spin only where a moment is given. Nothing has spin–orbit coupling.", "check_against_measurements": "Too few measurements were found to check this method on compounds: r²SCAN missed 5 measured shifts of the barrier, all but one by hydrogen at an unknown density, by 0.06 eV (root mean square), against 0.14 eV for guessing no change. At contacts on Si and Ge the same method failed its checks of both segregation energies and shifts. No measurement tested a segregation or partition energy at a contact on a compound, which site is lowest, the barriers themselves, or any value in HSE06 or at the lower density.", "numerical_checks": "In 24 cases at contacts, r²SCAN single points in VASP came within 0.08 eV of our DFT code's for one segregation energy each and any shift, and a finer k-mesh moved those by up to 0.04 eV. A longer search found no lower site for that energy but for a form of Se in Si that only a dense sheet can take. A slab thinner by a fifth moved four dopants' energies at one contact by up to 0.07 eV from the semiconductor's interior and 0.13 eV from the metal's.", "limits": "This is one ordered interface at 0 K, with one dopant atom in each cell. It has no steps, dislocations, vacancies, clusters or second phases, which can dominate a real sample, and nothing tests whether so much of the dopant would dissolve.", "interface": "Calculated figures here are r²SCAN's, unless another method is named. Ag (fcc, space group Fm-3m, with a = 4.11 Å before straining) is laid with its (110) face on GaAs(110), and its [0 0 1] direction along the semiconductor's [1 −1 0]. The semiconductor has r²SCAN's own lattice, and the contact is strained to fit it, by −2.4% both along that direction and across it. That leaves it under a mean compression of 2.5 GPa, which a relaxed film lacks. That stress raises a dopant's energy inside the contact by about 0.08 eV for each 5 Å³ that it adds, and does the opposite for one that shrinks the crystal. This orientation was picked because it fits a small cell, and needn't be the one in which a real film grows. The GaAs ends in a plane of 2 Ga and 2 As. The next plane has 2 Ag, and the one over it 4 Ag. The bonds from the semiconductor to the contact, up to 1.2 times the sum of the covalent radii, are 4 Ga–Ag of 2.59 to 2.78 Å and 4 As–Ag of 2.62 to 2.81 Å. The slab has 30 Å of the semiconductor under 15 Å of the contact. The contact's far face is held on the strained crystal's sites, and is bare. Hydrogen closes every bond of the semiconductor's far face. The learned potential PET-MAD searched over where the contact begins and how the two lie, with single atoms of Ag added or removed, and r²SCAN relaxed 9 of its lowest structures. The lowest of those was taken. Short anneals with that potential then found no lower arrangement of the same atoms. The search may have missed a lower structure, and kept only abrupt ones, so any mixing or further reaction of the two crystals is left out. The structure wasn't compared with a measured one.", "definitions": "The segregation energy is that of the cell with Te on the lowest site found at the interface, less that with it on the lowest found in one side's interior, both in place of As. It is negative where the dopant prefers the interface, which reaches from about 3.7 Å under the boundary to 4.2 Å over it. The boundary is the height at which GaAs, below, meets Ag. The energies in sites count from that lowest site at the interface. Every cell is neutral and has one dopant, so in an interior too the dopants form a sheet. Its carriers can pass to the other side, 1 to 2 nm away, so that reference isn't a bulk crystal's at a set Fermi level. The shift is the doped cell's barrier for electrons less the clean cell's, from the electrostatic potential at the deep atoms of each side, so that it includes any band bending in the first 1 to 2 nm. The barrier for holes changes by as much the other way. A barrier lies between the Fermi level and a band edge of bulk GaAs, and is negative where the Fermi level is in that band. It wasn't tried in place of Ga or Ag or as an interstitial, where it may lie lower.", "warnings": ["Inside GaAs the dopant trades some charge with Ag, which lowers that reference by an amount that depends on its depth and density.", "Some of these results are doubtful; see the notes after them."], "dopant_density_in_1e14_per_cm2": 2.2, "segregation_energy_eV": {"from the interior of GaAs": {"r2SCAN": -1.32, "HSE06": -1.43}}, "electron_barrier_shift_eV": {"r2SCAN": 0.0, "HSE06": 0.0}, "lowest_site_at_the_interface": {"relaxed_in": "r2SCAN", "place": "the first atomic layer of GaAs", "sort": "in place of As", "height_over_the_boundary_A": -0.8, "neighbours": "3 Ga at 2.68 to 2.74 Å and 2 Ag at 2.77 to 3.28 Å", "replaces_atom": 60}, "barriers_eV": {"r2SCAN": {"clean": {"for electrons": 0.58, "for holes": 0.38}, "doped": {"for electrons": 0.58, "for holes": 0.38}}, "HSE06": {"clean": {"for electrons": 0.81, "for holes": 0.54}, "doped": {"for electrons": 0.81, "for holes": 0.54}}}, "at_a_lower_density_in_r2SCAN": {"dopant_density_in_1e14_per_cm2": 0.73, "segregation_energy_eV": {"from the interior of GaAs": -0.85}, "electron_barrier_shift_eV": -0.02, "neighbours_at_the_interface": "3 Ga at 2.69 to 2.74 Å and 2 Ag at 2.79 to 3.04 Å"}, "sites": [{"relaxed_in": "r2SCAN", "place": "the interior of GaAs", "sort": "in place of As", "height_over_the_boundary_A": -16.7, "neighbours": "4 Ga at 2.67 to 2.71 Å", "replaces_atom": 30, "counts_as_the_interface": false, "energy_eV": {"r2SCAN": 1.32, "HSE06": 1.43}, "raises_the_upper_ends_levels_against_the_lowers_by_eV": {"r2SCAN": 1.14}}, {"relaxed_in": "r2SCAN", "place": "the fifth atomic layer of GaAs", "sort": "in place of As", "height_over_the_boundary_A": -8.7, "neighbours": "4 Ga at 2.67 to 2.74 Å", "replaces_atom": 38, "counts_as_the_interface": false, "energy_eV": {"r2SCAN": 0.95}, "raises_the_upper_ends_levels_against_the_lowers_by_eV": {"r2SCAN": 1.04}}, {"relaxed_in": "r2SCAN", "place": "the second atomic layer of GaAs", "sort": "in place of As", "height_over_the_boundary_A": -2.6, "neighbours": "4 Ga at 2.66 to 2.88 Å", "replaces_atom": 58, "counts_as_the_interface": true, "energy_eV": {"r2SCAN": 0.19, "HSE06": 0.18}, "electron_barrier_shift_eV": {"r2SCAN": -0.37, "HSE06": -0.41}}, {"relaxed_in": "r2SCAN", "place": "the first atomic layer of GaAs", "sort": "in place of As", "height_over_the_boundary_A": -0.8, "neighbours": "3 Ga at 2.68 to 2.74 Å and 2 Ag at 2.77 to 3.28 Å", "replaces_atom": 60, "counts_as_the_interface": true, "energy_eV": {"r2SCAN": 0.0, "HSE06": 0.0}, "electron_barrier_shift_eV": {"r2SCAN": 0.0, "HSE06": 0.0}}], "change_in_an_electrons_potential_energy": {"about": "In r²SCAN, with the dopant on that lowest site: the median over the other atoms in slices of 4 Å, against the deep atoms of GaAs.", "height_over_the_boundary_A": [-30, -26, -22, -18, -14, -10, -6, -2, 2, 6, 10, 14], "eV": [0.0, 0.0, 0.0, 0.0, 0.0, 0.0, 0.0, 0.01, 0.01, 0.01, 0.0, 0.0]}, "structures": {"about": "Cartesian positions in Å, both relaxed in r²SCAN. The doped one has the lowest site at the interface, and began from PET-MAD's relaxed structure. Atoms count from 1.", "cell": [[4.007, 5.6668, 0.0], [-4.007, 5.6668, 0.0], [0.0, 0.0, 60.4592]], "boundary_z": 38.57, "held_atoms": [1, 2, 3, 4, 11, 12, 13, 14, 21, 22, 23, 24, 88, 89, 95, 96, 102, 103, 109, 110], "clean": ["Ga -0.028 11.246 7.783", "As -2.031 6.986 7.973", "Ga 1.976 2.842 9.894", "As -0.028 9.918 9.851", "Ga 3.982 5.660 11.856", "As -2.029 7.076 11.876", "Ga 1.980 2.829 13.872", "As -0.023 9.913 13.862", "Ga 3.986 5.662 15.865", "As -2.025 7.079 15.871", "Ga -0.028 5.579 7.782", "As 1.976 6.986 7.973", "Ga 1.976 8.509 9.893", "As -0.028 4.252 9.850", "Ga -0.025 5.660 11.856", "As 1.978 7.076 11.876", "Ga 1.980 8.496 13.872", "As -0.023 4.246 13.862", "Ga -0.021 5.662 15.865", "As 1.982 7.079 15.871", "H -0.028 10.372 6.501", "H -2.032 7.871 6.754", "H -0.028 4.705 6.500", "H 1.976 7.870 6.754", "Ga 1.984 2.829 17.872", "As -0.019 9.913 17.869", "Ga 3.990 5.662 19.872", "As -2.021 7.080 19.874", "Ga 1.988 2.829 21.876", "As -0.015 9.914 21.874", "Ga 3.994 5.663 23.877", "As -2.017 7.081 23.878", "Ga 1.992 2.830 25.881", "As -0.011 9.914 25.880", "Ga 3.997 5.664 27.883", "As -2.013 7.081 27.884", "Ga 1.996 2.831 29.887", "As -0.008 9.915 29.886", "Ga 1.984 8.496 17.872", "As -0.019 4.247 17.869", "Ga -0.017 5.663 19.872", "As 1.986 7.080 19.874", "Ga 1.988 8.496 21.876", "As -0.015 4.247 21.875", "Ga -0.013 5.663 23.877", "As 1.990 7.081 23.878", "Ga 1.992 8.497 25.880", "As -0.011 4.247 25.880", "Ga -0.010 5.663 27.883", "As 1.994 7.081 27.884", "Ga 1.996 8.498 29.887", "As -0.008 4.248 29.886", "Ga 4.001 5.667 31.888", "As -2.009 7.083 31.891", "Ga 2.003 2.837 33.893", "As -0.002 9.916 33.890", "Ga 3.990 5.670 35.896", "As -2.007 7.099 35.913", "Ga 2.005 2.817 37.994", "As 0.007 9.939 37.948", "Ga -0.006 5.667 31.888", "As 1.998 7.083 31.891", "Ga 2.003 8.504 33.893", "As -0.002 4.250 33.890", "Ga -0.017 5.670 35.896", "As 2.000 7.099 35.913", "Ga 2.005 8.484 37.994", "As 0.007 4.272 37.948", "Ag 3.066 4.919 40.509", "Ag 1.040 6.360 42.036", "Ag -0.950 7.776 43.497", "Ag -0.941 4.919 40.509", "Ag -1.020 2.126 40.489", "Ag 1.029 9.185 41.992", "Ag 3.034 4.931 43.473", "Ag -2.967 6.360 42.036", "Ag -0.950 2.109 43.497", "Ag 1.043 6.365 39.136", "Ag -1.020 7.793 40.489", "Ag 1.029 3.518 41.992", "Ag -0.973 4.931 43.473", "Ag -2.964 6.365 39.136", "Ag 1.045 3.523 45.007", "Ag -0.958 4.939 46.463", "Ag -2.964 6.355 47.982", "Ag -0.955 2.108 49.489", "Ag 1.046 9.189 50.964", "Ag 3.049 4.941 52.467", "Ag 1.044 6.358 53.959", "Ag 1.042 6.357 44.995", "Ag -0.962 7.772 46.478", "Ag 1.046 3.522 47.988", "Ag -0.963 4.941 49.484", "Ag -2.961 6.357 50.967", "Ag -0.958 2.108 52.467", "Ag 1.044 9.191 53.959", "Ag 1.045 9.189 45.007", "Ag 3.049 4.939 46.463", "Ag 1.044 6.355 47.982", "Ag -0.955 7.774 49.489", "Ag 1.046 3.522 50.964", "Ag -0.958 4.941 52.467", "Ag -2.963 6.358 53.959", "Ag -2.965 6.357 44.995", "Ag -0.962 2.106 46.478", "Ag 1.046 9.189 47.988", "Ag 3.045 4.941 49.484", "Ag 1.046 6.357 50.967", "Ag -0.958 7.775 52.467", "Ag 1.044 3.524 53.959"], "doped": ["Ga -0.028 11.246 7.467", "As -2.031 6.986 7.657", "Ga 1.976 2.842 9.577", "As -0.028 9.918 9.534", "Ga 4.007 5.657 11.542", "As -2.004 7.074 11.561", "Ga 2.026 2.825 13.560", "As 0.022 9.909 13.549", "Ga 4.053 5.655 15.555", "As -1.958 7.074 15.561", "Ga -0.028 5.579 7.466", "As 1.976 6.986 7.657", "Ga 1.976 8.509 9.577", "As -0.028 4.252 9.534", "Ga 0.000 5.657 11.543", "As 2.003 7.075 11.561", "Ga 2.026 8.492 13.560", "As 0.022 4.243 13.550", "Ga 0.046 5.655 15.556", "As 2.049 7.074 15.561", "H -0.028 10.372 6.185", "H -2.032 7.871 6.438", "H -0.028 4.705 6.184", "H 1.976 7.870 6.438", "Ga 2.072 2.821 17.565", "As 0.069 9.906 17.560", "Ga 4.099 5.652 19.565", "As -1.912 7.071 19.568", "Ga 2.118 2.817 21.573", "As 0.114 9.902 21.568", "Ga 4.144 5.649 23.572", "As -1.867 7.067 23.577", "Ga 2.162 2.814 25.583", "As 0.159 9.898 25.573", "Ga 4.188 5.646 27.574", "As -1.823 7.065 27.588", "Ga 2.205 2.811 29.596", "As 0.203 9.893 29.572", "Ga 2.072 8.487 17.565", "As 0.069 4.239 17.562", "Ga 0.091 5.652 19.568", "As 2.095 7.071 19.568", "Ga 2.118 8.484 21.574", "As 0.114 4.236 21.573", "Ga 0.137 5.649 23.579", "As 2.140 7.067 23.578", "Ga 2.162 8.480 25.584", "As 0.159 4.232 25.584", "Ga 0.180 5.645 27.591", "As 2.185 7.064 27.590", "Ga 2.207 8.475 29.599", "As 0.202 4.230 29.598", "Ga 4.233 5.646 31.563", "As -1.780 7.064 31.604", "Ga 2.240 2.811 33.619", "As 0.249 9.873 33.543", "Ga 4.273 5.707 35.452", "As -1.727 7.084 35.644", "Ga 2.113 2.631 37.841", "Te 0.306 9.869 37.671", "Ga 0.222 5.643 31.606", "As 2.228 7.060 31.608", "Ga 2.259 8.469 33.627", "As 0.243 4.231 33.613", "Ga 0.248 5.603 35.655", "As 2.259 7.065 35.652", "Ga 2.492 8.235 37.872", "As 0.276 4.280 37.736", "Ag 2.987 4.935 40.576", "Ag 0.962 6.372 42.034", "Ag -0.999 7.793 43.493", "Ag -0.977 4.931 40.472", "Ag -1.082 2.139 40.518", "Ag 0.980 9.206 41.976", "Ag 2.983 4.941 43.501", "Ag -3.003 6.364 42.051", "Ag -1.007 2.115 43.491", "Ag 1.025 6.373 39.109", "Ag -1.044 7.807 40.455", "Ag 0.975 3.520 41.982", "Ag -1.017 4.931 43.485", "Ag -3.062 6.417 39.201", "Ag 1.005 3.524 45.005", "Ag -0.991 4.943 46.474", "Ag -2.988 6.360 47.982", "Ag -0.969 2.109 49.493", "Ag 1.039 9.192 50.966", "Ag 3.049 4.941 52.467", "Ag 1.044 6.358 53.959", "Ag 0.997 6.364 44.998", "Ag -0.992 7.777 46.485", "Ag 1.024 3.523 47.984", "Ag -0.977 4.943 49.484", "Ag -2.969 6.359 50.968", "Ag -0.958 2.108 52.467", "Ag 1.044 9.191 53.959", "Ag 1.007 9.194 45.005", "Ag 3.016 4.945 46.473", "Ag 1.019 6.360 47.986", "Ag -0.972 7.777 49.495", "Ag 1.037 3.525 50.969", "Ag -0.958 4.941 52.467", "Ag -2.963 6.358 53.959", "Ag -3.000 6.363 44.996", "Ag -0.993 2.108 46.481", "Ag 1.024 9.190 47.986", "Ag 3.029 4.942 49.483", "Ag 1.038 6.359 50.970", "Ag -0.958 7.775 52.467", "Ag 1.044 3.524 53.959"]}, "notes_on_the_results": {"warnings": ["In r²SCAN a site about halfway to the interior of GaAs differs from the like site there by −0.37 eV, so that reference depends on its depth or its neighbours.", "In r²SCAN the segregation energy from GaAs changes by +0.47 eV at the lower density, so the main value isn't a lone dopant's."]}, "run_times": ["r²SCAN relaxation in our DFT code, 13 runs (110 atoms): 235 to 505 s each on 16 vCPUs (AMD EPYC).", "search of the dopant's sites with the learned potential PET-MAD (110 atoms): 160 s on 16 vCPUs (AMD EPYC).", "r²SCAN single point in our DFT code, 16 runs (110 atoms): 147 to 411 s each on 16 vCPUs (AMD EPYC).", "HSE06 single point in our DFT code, 4 runs (110 atoms): 504 to 784 s each on 60 vCPUs (Intel Xeon).", "HSE06 single point in our DFT code, 4 runs (110 atoms): 231 to 392 s each on 32 vCPUs (AMD EPYC).", "r²SCAN relaxation in our DFT code, 3 runs (330 atoms): 375 to 489 s each on 32 vCPUs (AMD EPYC).", "r²SCAN single point in our DFT code, 3 runs (330 atoms): 328 to 601 s each on 60 vCPUs (Intel Xeon).", "r²SCAN band edges of a bulk crystal in our DFT code, 2 runs (2 atoms): 5 to 7 s each on 16 vCPUs (AMD EPYC).", "HSE06 band edges of a bulk crystal in our DFT code (2 atoms): 8 s on 16 vCPUs (AMD EPYC)."]}